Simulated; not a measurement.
{"material": "GaN with Zn on 16.7% of the cation sites and Hf on 16.7% of the cation sites, as a (0001) film at +2% biaxial strain", "wanted": "its permittivity, stiffness and piezoelectric constants", "series": ["GaN with 8 X on cation sites and 8 Hf on cation sites, in a cell of 48 formula units, as a film at +2% strain: the element X changes", "GaN with 8 Zn on cation sites and 8 X on cation sites, in a cell of 48 formula units, as a film at +2% strain: the element X changes", "GaN with n Zn on cation sites and n Hf on cation sites, in a cell of 48 formula units, as a film at +2% strain: the number n changes", "GaN with 8 Zn on cation sites and 8 Hf on cation sites, in a cell of 48 formula units, as a film: the strain changes"], "method": "Plane-wave PAW DFT in our DFT code, at 0 K, in a neutral periodic cell of 48 formula units, Ga32Zn8Hf8N48, with a smooth cutoff centred at 570 eV (510 in HSE06). Structures were searched with the learned potential PET-MAD, and relaxed on the forces of r²SCAN+rVV10. The cations are in one fixed quasi-random arrangement. The film is a bulk cell with no surfaces, whose plane is held at this strain from the same composition's stress-free wurtzite phase (positive is tensile). Its height is free. Values in r²SCAN, PBEsol and LDA are each relaxed again in that functional, on its own lattice. Gaps are between the last filled and the first empty level on four k-points that include Γ, after a search for lower electronic states, and HSE06's are on the r²SCAN+rVV10 structures. Optical permittivities and Born charges are by perturbation theory, on k-points that our DFT code refines. The ions' harmonic response, the stiffness and the Berry phases are by finite differences on a shifted 2×2×2 k-mesh.", "definitions": "Permittivities are relative and at fixed strain, stiffnesses are at fixed field, and piezoelectric constants are the proper ones. All are those of one domain, with no part from moving walls, hopping defects or a change of phase. Axis 3 is c, from a cation to the anion that it bonds along c, and the tensors are averaged about it. d33f = e33/C33 and e31f = e31 − e33·C13/C33 are a clamped film's, kt² = e33²/(e33² + ε₀·ε33·C33), and the sound speed is the longitudinal one at open circuit. Stiffnesses are the slopes of the stress in the strained state, and C13 is that of σ3. The effective polar frequency is that at which one vibration with all the Born charges' strength would give the ions' part of the permittivity. The shifts are means along axis 3, for a field or a strain along it, and linearity is tested only there. Coordinations are Hoppe's effective ones.", "known_errors": ["Mean errors of r²SCAN+rVV10 against measurements at room temperature, with marks that were set beforehand: undoped wurtzites' stiffness, 5% on 15 values (mark 10%); undoped wurtzites' piezoelectric constants, 17% on 6 values (mark 20%); undoped wurtzites' static permittivity, 8% on 5 values (mark 15%); d33 in wurtzite alloys other than AlScN, 57% on 4 values (mark 30%), which misses; their gain in d33, 37% on 6 changes with doping (mark 50%); wurtzites' optical permittivity, 12% on 11 values (mark 10%) and 37% on 5 changes with doping (mark 50%), which misses.", "For GaN alone, the sizes were off by these amounts: static permittivity +0 to +1% (2 values); stiffness −2 to +5% (5 values); optical permittivity +1% (1 value).", "Most alloys' measured values are films' or resonators', and laboratories differ by up to about half, so that error may not all be the method's. Strained films, GaN's piezoelectric constants and hosts other than AlN, GaN and ZnO weren't checked against measurements.", "Against denser k-meshes, in three alloys, the semilocal permittivities, stiffnesses and e33 moved by 0.2% at most, and the shears' e by under 2%.", "In 8 polar cells VASP, along our DFT code's patterns of shifts, differed on average by 12.6% in the ions' part of ε33, 1.2% in e33 and 0.3% in C33.", "In 12 nitride alloys, the standard deviation between two or three quasi-random arrangements was 0 to 8% in e33, 1 to 12% in d33f and 0 to 5% in ε33."], "phases": {"wurtzite": {"static_permittivity_33": {"r²SCAN+rVV10": 15.09, "r²SCAN": 15.02, "PBEsol": 16.33, "LDA": 15.96}, "static_permittivity_11": {"r²SCAN+rVV10": 11.3, "r²SCAN": 11.41, "PBEsol": 12.0, "LDA": 11.57}, "optical_permittivity_33": {"r²SCAN+rVV10": 6.14, "r²SCAN": 6.12, "PBEsol": 6.81, "LDA": 6.63}, "optical_permittivity_11": {"r²SCAN+rVV10": 6.01, "r²SCAN": 5.99, "PBEsol": 6.6, "LDA": 6.46}, "e33_C_per_m2": {"r²SCAN+rVV10": 2.24, "r²SCAN": 2.1, "PBEsol": 2.27, "LDA": 2.41}, "e31_C_per_m2": {"r²SCAN+rVV10": -0.34, "r²SCAN": -0.29, "PBEsol": -0.33, "LDA": -0.38}, "e15_C_per_m2": {"r²SCAN+rVV10": -0.17, "r²SCAN": -0.14, "PBEsol": -0.16, "LDA": -0.19}, "d33f_pm_per_V": {"r²SCAN+rVV10": 9.63, "r²SCAN": 9.01, "PBEsol": 10.42, "LDA": 10.35}, "e31f_C_per_m2": {"r²SCAN+rVV10": -1.37, "r²SCAN": -1.22, "PBEsol": -1.4, "LDA": -1.54}, "thickness_coupling_kt2_percent": {"r²SCAN+rVV10": 13.9, "r²SCAN": 12.4, "PBEsol": 14.1, "LDA": 15.0}, "C33_GPa": {"r²SCAN+rVV10": 233, "r²SCAN": 233, "PBEsol": 218, "LDA": 233}, "C11_GPa": {"r²SCAN+rVV10": 276, "r²SCAN": 273, "PBEsol": 262, "LDA": 280}, "C12_GPa": {"r²SCAN+rVV10": 118, "r²SCAN": 112, "PBEsol": 111, "LDA": 122}, "C13_GPa": {"r²SCAN+rVV10": 108, "r²SCAN": 103, "PBEsol": 102, "LDA": 112}, "C44_GPa": {"r²SCAN+rVV10": 84, "r²SCAN": 84, "PBEsol": 79, "LDA": 82}, "sound_speed_along_c_km_per_s": {"r²SCAN+rVV10": 6.28, "r²SCAN": 6.25, "PBEsol": 6.09, "LDA": 6.24}, "gap_eV": {"r²SCAN+rVV10": 1.64, "r²SCAN": 1.65, "PBEsol": 1.23, "LDA": 1.41, "HSE06": 2.5}, "lattice_constants_A": {"r²SCAN+rVV10": [3.324, 5.122], "r²SCAN": [3.331, 5.141], "PBEsol": [3.326, 5.128], "LDA": [3.294, 5.078]}, "what_explains_them_in_r²SCAN+rVV10": {"c_over_a": 1.541, "mean_u": 0.3894, "least_and_most_buckling_of_a_column_A": [0.39, 0.64], "volume_per_cation_site_A3": 24.5, "density_g_per_cm3": 6.854, "by_element": {"Ga": {"coordination": 3.9, "bond_A": 1.967, "bader_charge_e": 1.65, "born_charge_11_33_e": [2.74, 2.84], "shift_against_N_pm_per_MV_per_cm": 0.32, "shift_against_N_pm_per_percent_of_strain": 1.09}, "Zn": {"coordination": 3.9, "bond_A": 2.054, "bader_charge_e": 1.11, "born_charge_11_33_e": [1.96, 2.05], "shift_against_N_pm_per_MV_per_cm": 0.39, "shift_against_N_pm_per_percent_of_strain": 1.18}, "Hf": {"coordination": 4.0, "bond_A": 2.06, "bader_charge_e": 2.35, "born_charge_11_33_e": [3.55, 4.29], "shift_against_N_pm_per_MV_per_cm": 0.63, "shift_against_N_pm_per_percent_of_strain": 2.97}, "N": {"coordination": 3.9, "bond_A": 1.996, "bader_charge_e": -1.68, "born_charge_11_33_e": [-2.75, -2.95]}}, "mean_stress_in_the_plane_GPa": 6.3, "effective_polar_frequency_11_33_per_cm": [495, 408], "ions'_part_of_the_permittivity_33": {"linear": 8.95, "between fields of ±1 MV/cm": 8.96}, "with_the_ions_clamped": {"e33_C_per_m2": -0.8, "C33_GPa": 382}, "ions'_part_of_e33_C_per_m2": {"linear": 3.04, "between strains of ±0.5%": 3.04}}}}, "changes": {"from": "GaN with Zn on 16.7% of the cation sites and Hf on 16.7% of the cation sites, as a (0001) film at 0% biaxial strain", "the wurtzite phase's static permittivity along c": {"r²SCAN+rVV10": 1.7, "r²SCAN": 1.63, "PBEsol": 2.08, "LDA": 2.07, "methods_agree_on_the_sign": "yes"}, "the wurtzite phase's e33, in C/m²": {"r²SCAN+rVV10": 0.63, "r²SCAN": 0.63, "PBEsol": 0.7, "LDA": 0.68, "methods_agree_on_the_sign": "yes"}, "the wurtzite phase's d33 with its plane clamped, in pm/V": {"r²SCAN+rVV10": 3.75, "r²SCAN": 3.65, "PBEsol": 4.34, "LDA": 4.02, "methods_agree_on_the_sign": "yes"}, "the wurtzite phase's thickness coupling kt², in %": {"r²SCAN+rVV10": 6.5, "r²SCAN": 6.2, "PBEsol": 7.1, "LDA": 6.8, "methods_agree_on_the_sign": "yes"}, "the wurtzite phase's C33, in GPa": {"r²SCAN+rVV10": -41, "r²SCAN": -41, "PBEsol": -41, "LDA": -41, "methods_agree_on_the_sign": "yes"}}, "r²SCAN+rVV10_structure_of_the_wurtzite_phase": {"cell_A": [[9.971, 0.0, 0.0], [0.0, 11.514, 0.0], [0.0, 0.0, 10.245]], "fractional_positions": {"Ga": "0.9933 0.0060 0.9994; 0.1667 0.2418 0.0024; 0.0032 0.1626 0.2517; 0.9950 0.0042 0.5029; 0.1647 0.2461 0.5042; 0.0000 0.1696 0.7506; 0.1709 0.4098 0.7488; 0.9983 0.6735 0.2545; 0.1642 0.9283 0.2510; 0.9982 0.4963 0.5114; 0.9891 0.6679 0.7475; 0.1668 0.9342 0.7523; 0.3296 0.1646 0.2541; 0.5020 0.4039 0.2525; 0.5022 0.2428 0.5102; 0.3372 0.4943 0.0027; 0.5065 0.7558 0.9915; 0.5006 0.9278 0.2546; 0.5094 0.7585 0.5070; 0.4974 0.9175 0.7522; 0.8314 0.2395 0.9975; 0.6657 0.1583 0.2536; 0.6671 0.9980 0.5025; 0.8325 0.2440 0.5046; 0.6685 0.1614 0.7474; 0.8264 0.4120 0.7492; 0.6598 0.5005 0.9928; 0.8339 0.9240 0.2528; 0.6700 0.4992 0.5087; 0.8309 0.7552 0.5037; 0.6680 0.6681 0.7540; 0.8331 0.9212 0.7547", "Zn": "0.1669 0.4069 0.2524; 0.3374 0.0004 0.0014; 0.3379 0.0061 0.5018; 0.3321 0.1612 0.7470; 0.5021 0.4144 0.7464; 0.3422 0.6640 0.7550; 0.6672 0.9932 0.9993; 0.8283 0.7610 0.9990", "Hf": "0.0001 0.4968 0.9877; 0.1611 0.7600 0.9774; 0.1676 0.7572 0.5118; 0.4992 0.2457 0.9864; 0.3330 0.6695 0.2269; 0.3346 0.4958 0.4947; 0.8364 0.4105 0.2479; 0.6714 0.6699 0.2415", "N": "0.9980 0.0024 0.1921; 0.1636 0.2422 0.1920; 0.9973 0.1673 0.4421; 0.1567 0.4152 0.4500; 0.9976 0.0056 0.6917; 0.1585 0.2513 0.6917; 0.9985 0.1711 0.9418; 0.1764 0.4116 0.9431; 0.9977 0.5101 0.1885; 0.1557 0.7581 0.1875; 0.9977 0.6639 0.4489; 0.1531 0.9195 0.4410; 0.9970 0.4986 0.7048; 0.1587 0.7552 0.7132; 0.9928 0.6652 0.9377; 0.1573 0.9310 0.9415; 0.3326 0.0005 0.2029; 0.5025 0.2440 0.1924; 0.3334 0.1785 0.4425; 0.5132 0.4110 0.4433; 0.3337 0.9914 0.6935; 0.5082 0.2450 0.6975; 0.3255 0.1680 0.9464; 0.4985 0.4217 0.9481; 0.3426 0.4928 0.2010; 0.5044 0.7612 0.1905; 0.3383 0.6728 0.4345; 0.5086 0.9142 0.4422; 0.3257 0.4985 0.6897; 0.5075 0.7496 0.6937; 0.3371 0.6636 0.9720; 0.4991 0.9109 0.9392; 0.6677 0.9993 0.1991; 0.8332 0.2399 0.1915; 0.6684 0.1648 0.4442; 0.8347 0.4154 0.4477; 0.6679 0.9979 0.6916; 0.8331 0.2498 0.6932; 0.6744 0.1642 0.9372; 0.8229 0.4101 0.9475; 0.6633 0.4933 0.1909; 0.8411 0.7579 0.2019; 0.6694 0.6651 0.4424; 0.8342 0.9176 0.4447; 0.6745 0.5052 0.6951; 0.8311 0.7531 0.6928; 0.6641 0.6632 0.9485; 0.8408 0.9220 0.9397"}}, "run_times": ["one phase's search with PET-MAD, and its r²SCAN+rVV10 relaxations in our DFT code, 2 runs (96 atoms): 122 to 234 s each on 8 vCPUs (AMD EPYC).", "one phase's r²SCAN+rVV10 relaxations in our DFT code as a clamped film, with starts and steps from PET-MAD (96 atoms): 149 s on 8 vCPUs (AMD EPYC).", "r²SCAN+rVV10 relaxations and responses to fields and strains, for 1 phase, in our DFT code (96 atoms): 149 s on one H100.", "the phases relaxed again in r²SCAN, in our DFT code, with steps from PET-MAD (96 atoms): 80 s on 8 vCPUs (AMD EPYC).", "r²SCAN relaxations and responses to fields and strains, for 1 phase, in our DFT code (96 atoms): 98 s on one H100.", "the phases relaxed again in PBEsol, in our DFT code, with steps from PET-MAD (96 atoms): 86 s on 8 vCPUs (AMD EPYC).", "PBEsol relaxations and responses to fields and strains, for 1 phase, in our DFT code (96 atoms): 85 s on one H100.", "the phases relaxed again in LDA, in our DFT code, with steps from PET-MAD (96 atoms): 71 s on 8 vCPUs (AMD EPYC).", "LDA relaxations and responses to fields and strains, for 1 phase, in our DFT code (96 atoms): 79 s on one H100.", "HSE06 single points in our DFT code, with a search for lower electronic states (96 atoms): 14 s on one H100."]}